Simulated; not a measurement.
{"formula": "Ta6MoPt", "space_group": "I4/mmm", "property": "optical response and colour of a metal", "method": {"name": "r²SCAN", "program": "dft", "known_error": "In our tests on 21 metals, its reflectance near 633 nm missed the measured one by 4 percentage points in the median, but by 19 to 28 in copper, TiN and AuAl₂, and in an earlier test by 38 in VN."}, "notes": ["The spectrum is that of independent particles, without local fields or spin–orbit coupling. The free electrons' damping isn't calculated, but taken as 0.1 eV. The transitions between bands are smeared by 0.1 eV, and their lifetimes, which would smooth peaks and dips, are left out.", "A reflectance is a flat surface's at normal incidence, and the colour is that of its mirror reflection in daylight. They and ε are means over polarisations. The film is free-standing and has that mean ε, and the sunlight is AM1.5G. The sphere is far smaller than the wavelength, and a value for a range is a mean over photon energy.", "The lowest plasmon is taken as the first energy at which ε₁ rises through zero with an ε₂ under 2, or under 5 if that zero is sharp. The strongest peak of energy loss can lie far higher. Over 8 eV ε₁ often grazes zero, so the plasmon can be many eV wide, and another zero could have counted. Its energy hasn't been tested against measurement."], "structure": {"cell": {"a": 4.565, "c": 13.246}, "sites": [["Ta", "4e", 0, 0, 0.2481], ["Ta", "8g", 0, 0.5, 0.1231], ["Mo", "2a", 0, 0, 0], ["Pt", "2b", 0, 0, 0.5]], "relaxed_in": "r²SCAN", "starting_structure": "a calculated one from the Alexandria database"}, "values": {"unscreened_plasma_energy_of_free_electrons_eV": 4.78, "least_unscreened_plasma_energy_over_polarisations_eV": 4.02, "polarisation_of_plasmon_and_onset": "across c", "lowest_plasmon_eV": 22.98, "interband_onset_eV": null, "reflectance_percent": {"450 nm": 55, "550 nm": 58, "633 nm": 60, "650 nm": 60}, "permittivity_at_633_nm": {"ε1": -2.7, "ε2": 27}, "interband_ε2": {"0.5 eV": 83, "0.75 eV": 57, "1 eV": 47, "1.25 eV": 40, "1.5 eV": 35, "2 eV": 27, "3 eV": 18, "5 eV": 13}, "plasmonic_quality_−ε1/ε2_at_633_nm": 0.1, "colour_CIELAB": {"L*": 81, "a*": 1, "b*": 3, "C*": 3}, "sunlight_absorbed_by_an_opaque_piece_percent": 36, "daylight_through_a_10_nm_film_percent": 18, "width_of_hyperbolic_range_eV": 0.0, "absorption_of_a_small_sphere_in_water_um2_per_um3": {"400 to 700 nm": 12, "700 to 1350 nm": 3.8}, "mean_interband_ε2_from_800_to_2500_nm": 49}, "ground_state": {"method": "r²SCAN", "program": "dft", "energy_above_hull_meV_per_atom": 46, "magnetic_order": "none"}, "notes_on_the_results": {"notes": ["The free electrons' plasma energy is 4.78 eV (5.1 across c and 4.0 along c). The plasmon is given for light polarised across c, where the crystal conducts best. That polarisation's ε₁ first rises through zero at 4.72 eV, but with an ε₂ of 12 that is too damped to count as a plasmon. The lowest zero that is sharp, or has little loss, is the plasmon at 22.98 eV.", "For light polarised across c, the ε₂ of the transitions between bands is already over 1 at 0.3 eV, the lowest energy that is looked at, so no onset is given. A clear window, in which it stays under 1 just above the plasmon, is looked for only where the plasmon lies under 5 eV.", "The absorption of a small sphere of it in water has no strong, clear peak between 0.5 and 5 eV, but rises to 38 μm² per μm³ by 5 eV. The sphere's plasmon needs ε₁ near −3.5 and a small ε₂.", "From 3.18 eV to 3.52 eV, ε₁ is negative for one polarisation and positive for another, and that is the widest of several such stretches. But to count as hyperbolic it has to be larger in size than ε₂ in both, and no such range is 0.05 eV wide. Within that stretch it comes nearest at 3.34 eV, where ε is −1.4 + 17i across c and 1.3 + 16i along c."]}, "run_times": {"this_property": ["r²SCAN single point with independent-particle optics (8 atoms, 512 k-points, 138 bands, k·p interpolation between the k-points): 95 s on 4 vCPUs (AMD EPYC)."]}}